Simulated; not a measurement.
{"formula": "EuGe3", "space_group": "P6_3/mmc", "property": "orbital make-up of the electronic states", "method": {"name": "r²SCAN, with Löwdin's projections of the states", "program": "our DFT code", "known_error": "In our tests on 61 crystals, our DFT code and VASP agreed within 0.05 eV on a centre and 1 point on a share nine times in ten, but another choice of orbitals often changes a share by 10 to 60% of itself, and typically moves a centre by 0.1 eV, or by 0.3 for an early metal's d and 0.7 for a metal's p."}, "notes": ["Our DFT code projects the states on free atoms' orbitals, made orthogonal by Löwdin's method, and our own script averages over energy, so counts and shares are approximate.", "A shell's centre is the mean energy of the middle 80% of its filled states, over all its element's atoms, and its marks are the means around their 10% and 90% points. Its count includes its share of the bonds, so a formally empty shell has one too.", "Energies are from the Fermi level, and states are counted down to −12 eV, or −17 for Eu 5d, Ge 4s and Ge 4p. A shell may have gaps between its marks, so its centre is a mean and needn't be a level. Weight in a distant band can pull a mark far out, and the centre too.", "Densities of states are of both spins, and are converged to about 5%, except beside narrow peaks and in dips. Those at the Fermi level are averaged over about 0.1 eV, so beside a steep edge they take in its tail.", "The rest of the states lies in shells that aren't named, such as most elements' outer s, or in no orbital, as between the atoms. Most metals' empty p shells aren't projected on, so their neighbours' counts and shares take in part of that weight.", "The d shell of Eu is wide enough to take in part of the neighbours' states, so its weight in the filled states and at the Fermi level can be too high.", "These states are calculated without spin–orbit coupling, which would split Eu 4f.", "The remaining notes are on the crystal's structure and ground state.", "r²SCAN puts Eu's filled 4f levels too high, which narrows the gap of a compound of divalent Eu or closes it, and its volume can be 5% too small.", "r²SCAN can choose the wrong magnetic order in a metal."], "caution": "The crystal's structure or ground state is in some doubt; see the notes after the results.", "values": {"filled_shells": {"Eu 5d": {"electrons_per_atom": 1.9, "centre_eV": -3.81, "lower_mark_eV": -9.4, "upper_mark_eV": -0.7}, "Eu 4f": {"electrons_per_atom": 6.8, "centre_eV": -0.63, "lower_mark_eV": -0.8, "upper_mark_eV": -0.5}, "Ge 4s": {"electrons_per_atom": 1.4, "centre_eV": -8.12, "lower_mark_eV": -12.0, "upper_mark_eV": -3.3}, "Ge 4p": {"electrons_per_atom": 2.5, "centre_eV": -3.45, "lower_mark_eV": -9.1, "upper_mark_eV": -0.9}}, "states_at_the_fermi_level_per_eV_per_atom": 0.44, "mean_states_per_eV_per_atom_in_ranges_from_the_fermi_level": {"−1.5 to 0 eV": 1.44, "−0.3 to 0 eV": 0.57, "0 to 0.3 eV": 0.4, "0 to 1.5 eV": 0.42}, "shares_at_the_fermi_level_percent": {"Ge 4p": 48, "Eu 4f": 24, "Eu 5d": 16, "Ge 4s": 10, "the rest": 3}, "states_at_the_fermi_level_per_eV_per_atom_of_its_element": {"Eu 5d": 0.28, "Eu 4f": 0.43, "Ge 4s": 0.058, "Ge 4p": 0.28}}, "structure": {"cell": {"a": 6.347, "c": 4.985}, "sites": [["Eu", "2c", "1/3", "2/3", 0.25], ["Ge", "6h", 0.8616, 0.7232, 0.25]], "relaxed_in": "r²SCAN", "starting_structure": "a calculated one from the Materials Project"}, "ground_state": {"method": "r²SCAN", "program": "our DFT code", "energy_above_hull_meV_per_atom": 98, "magnetic_order": "antiferromagnetic"}, "notes_on_the_results": {"notes": ["Within 1.5 eV of the Fermi level the density of states, per eV and atom and averaged over about 0.1 eV, is highest (5.74) at −0.60 eV. It stays above half of that from −0.78 to −0.48 eV. Within 1.5 eV of the Fermi level it is lowest (0.35) at +0.95 eV.", "The remaining notes are on the crystal's structure and ground state.", "Learned potentials relaxed some other structures of this formula and put them higher, and DFT didn't calculate them, so one may still be lower."]}, "run_times": {"this_property": ["Our DFT code, r²SCAN single point with density of states (16 atoms, 168 k-points, 858-point k-mesh for the density of states, spin-polarised): 2.9 min on 16 vCPUs (AMD EPYC)."]}}